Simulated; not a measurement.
{"material": "amorphous Si₅₁B₃₉P₁₀ oxide", "nominal_atomic_percent": {"B": 13.66, "O": 64.97, "P": 3.5, "Si": 17.86}, "how_its_cells_were_made": "The learned potential PET-MAD-S 1.6 cooled 6 melts of about 100 atoms (starting temperature 4000 to 4500 K) at 110 to 120 K/ps, with its pressure corrected to DFT's, to 45% of their starting temperature, and then to 300 K in a few ps. VASP, in r²SCAN+rVV10 without spin, then relaxed each glass's atoms and volume at 0 K. Springs kept the hot anions from pairing. So fast a quench leaves more disorder than a real glass has, and the composition may really crystallise or unmix.", "cell": "Number 6 of 6. One cell's values scatter about the glass's.", "atoms_in_the_cell": {"B": 13, "O": 63, "P": 3, "Si": 18}, "structure": {"method": "A learned potential's quench, last relaxed in r²SCAN+rVV10 by our DFT code.", "cubic_cell_side_angstrom": 11.11, "positions_angstrom": {"B": [[0.9, 4.16, 7.99], [0.12, 11.06, 7.58], [0.19, 4.59, 0.38], [8.5, 9.64, 3.64], [1.29, 2.76, 5.81], [2.23, 6.27, 4.21], [6.46, 6.9, 5.77], [4.88, 10.65, 9.13], [4.92, 5.87, 10.55], [3.28, 2.76, 4.26], [10.65, 8.68, 3.43], [2.93, 2.14, 2.0], [6.74, 4.24, 0.01]], "O": [[10.61, 8.28, 4.74], [2.16, 9.1, 9.05], [2.59, 1.99, 3.32], [9.67, 9.45, 2.93], [6.24, 3.4, 0.89], [3.01, 8.43, 1.95], [0.73, 3.44, 6.89], [3.41, 6.89, 4.09], [5.62, 7.98, 5.7], [8.49, 10.05, 4.92], [10.22, 6.51, 6.57], [0.07, 0.82, 2.71], [4.07, 9.43, 4.22], [9.17, 2.01, 3.93], [7.67, 6.77, 2.29], [2.01, 1.7, 1.06], [9.38, 10.29, 9.9], [1.43, 10.87, 7.24], [3.71, 0.03, 8.62], [6.88, 6.21, 4.69], [6.07, 10.96, 8.53], [3.88, 4.91, 10.31], [0.04, 7.62, 8.8], [1.53, 4.85, 11.07], [11.07, 5.01, 8.5], [8.0, 4.06, 10.55], [10.27, 10.5, 6.83], [1.77, 5.44, 3.22], [1.45, 6.52, 5.33], [0.43, 1.89, 5.18], [4.48, 3.25, 3.99], [9.05, 1.74, 9.96], [6.16, 5.43, 10.71], [2.28, 6.48, 9.29], [5.66, 10.6, 6.07], [0.55, 8.21, 2.64], [4.88, 9.75, 10.16], [8.21, 4.38, 3.19], [7.83, 0.3, 6.97], [6.95, 6.54, 6.99], [6.61, 2.31, 3.04], [6.72, 8.56, 0.54], [5.7, 4.93, 2.72], [2.12, 4.07, 8.73], [0.12, 3.41, 3.09], [7.33, 9.36, 3.0], [10.9, 5.32, 1.44], [8.81, 6.6, 8.76], [5.36, 7.76, 2.6], [10.97, 0.74, 8.7], [1.38, 10.27, 1.18], [1.2, 7.89, 0.1], [10.91, 0.83, 0.05], [6.61, 8.08, 9.08], [4.63, 7.2, 10.56], [8.86, 2.48, 1.44], [8.33, 8.77, 7.22], [10.58, 3.65, 10.87], [5.82, 1.89, 6.95], [2.56, 3.05, 5.43], [3.53, 9.26, 6.8], [4.07, 2.72, 1.59], [10.41, 5.78, 4.03]], "P": [[2.43, 5.07, 9.86], [10.0, 0.49, 9.93], [6.28, 0.52, 7.1]], "Si": [[2.69, 10.11, 7.9], [9.08, 2.99, 11.04], [0.21, 4.99, 2.97], [7.09, 5.55, 3.23], [6.83, 8.13, 2.08], [1.39, 7.85, 9.62], [8.15, 2.77, 2.89], [10.96, 6.77, 5.19], [5.37, 3.3, 2.47], [4.73, 9.31, 5.71], [3.95, 8.14, 3.23], [7.68, 7.52, 8.04], [0.82, 0.64, 1.3], [1.52, 8.71, 1.46], [10.78, 2.0, 3.75], [10.29, 6.41, 8.17], [8.74, 10.14, 6.5], [5.75, 8.4, 10.39]]}}, "density": {"method": "The volume that VASP's r²SCAN+rVV10 gave after the learned potential's quench.", "known_error": "It was 4% from the measured density (root mean square) in 45 oxide glasses and dense films.", "g_per_cm3": 2.12}, "thermal_conductivity": {"method": "Calculated by the harmonic theory of Allen and Feldman, in r²SCAN+rVV10 without spin, by our plane-wave PAW DFT code. That relaxed the cell's atoms again at its volume, to 0.003 eV/Å, and found its force constants by perturbation theory, at 500 eV and Γ. They were interpolated to 4×4×4 wavevectors, with the long-ranged forces of the Born charges. A mode's diffusivity sums its couplings to the others by the heat flux, and we gave that sum's delta function a Gaussian's standard deviation of 1.7 meV, which is four spacings of the lower half of the modes. The modes have Bose–Einstein statistics, and the structure is frozen at every temperature. Anharmonicity, the long free paths of sound waves, any electrons' heat and a film's interfaces are left out.", "known_error": "It usually reads low, and it failed its check on films. For about 55 bulk oxide glasses at room temperature, it gave a median 0.8 of the measured value, and 0.65 to 1.1 for eight in ten. About a quarter of those were measured as diffusivities, which we multiplied by our own heat capacities. For 19 oxide and nitride films the median was 0.8 too, but that range was 0.5 to 1.6, and it predicted the changes between one laboratory's films no better than assuming none. In–Zn and In–Ga–Zn oxides read 0.45 to 0.75, and no oxide of Hf or Zr could be checked. Other temperatures are nearly unchecked, and the cold values can be much lower still, as Si₃N₄'s was at 100 K.", "at_300_k_w_per_m_k": 0.749, "along_x_y_and_z_at_300_k_w_per_m_k": [0.886, 0.468, 0.892], "by_temperature_w_per_m_k": {"100 K": 0.382, "150 K": 0.516, "200 K": 0.615, "250 K": 0.69, "300 K": 0.749, "400 K": 0.835, "500 K": 0.893, "600 K": 0.934}}, "dielectric_response": {"method": "Perturbation theory in r²SCAN+rVV10 by our DFT code, on a shifted 2×2×2 mesh, with the ions' part from the harmonic modes at Γ. One soft mode can dominate that part in a cell.", "known_error": "These weren't themselves checked against measurements. In 356 oxide cells both constants were a median 2% above those of a method in VASP, whose static constant erred by about 25% against measured oxides. That one was 1.6 to 1.8 times too high for five of nine films with much La or Zr, and only 0.4 to 0.6 of the four highest measured constants, those of Nb₂O₅, SrTa₂O₆, LaLuO₃ and a bismuth borate.", "electronic_dielectric_constant": 2.14, "static_dielectric_constant": 3.76, "mean_born_charges_e": {"B": 2.22, "O": -1.56, "P": 3.48, "Si": 3.27}}, "run_times": ["r²SCAN+rVV10 relaxation, perturbation theory with a field and Allen–Feldman sums in our DFT code (97 atoms): 387 s on 16 vCPUs (AMD EPYC)."]}